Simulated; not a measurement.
{"formula": "HgCd2S3", "space_group": "Cc", "property": "point defect", "of": {"defect": "interstitial S"}, "method": {"name": "r²SCAN+rVV10 supercell at one k-point, searched from several starting structures in PBEsol, corrected for its size, and set against HSE06's band edges", "program": "VASP 6.6.1, with our DFT code for the band edges and the permittivity, and pydefect 0.10.1 for the correction", "known_error": "This sort of defect wasn't checked systematically, but donors' levels deeper than 0.1 eV were 0.4 eV from measured ones on average, and anion vacancies' 0.6 eV; formation energies were 0.5 eV off for Schottky and Frenkel pairs, nearly all in halides, and a like calculation of neutral oxygen vacancies was 0.8 eV off."}, "notes": ["Charges from +4 to −2 were calculated, in a supercell of 48 atoms whose images lie 11.0 Å apart. There, at one mean-value k-point, away from Γ, VASP relaxed 24 defect structures with PBEsol, and then, with r²SCAN+rVV10, the best at each charge that the defect held. A relaxation stops, often at its first step in the second functional, once it is predicted to gain under 4 meV more in the first or 8 meV in the second, and that gain is counted. One that runs out of steps may have up to 50 meV left. The size correction (after Kumagai and Oba) uses a static permittivity of 11.8 to 12.6 by axis.", "The remaining notes are on the crystal's structure and ground state.", "Without spin–orbit coupling, a narrow gap in r²SCAN+rVV10 of a compound of Sb, Te, Hg or Tl can be too wide as well as too narrow."], "caution": "Some of these results are doubtful; see the notes after them.", "structure": {"cell": {"a": 7.182, "b": 12.436, "c": 7.188, "beta": 109.53}, "sites": [["Hg", "4a", 0, 0.0841, 0], ["Cd", "4a", 0.0001, 0.25, 0.5002], ["Cd", "4a", 0.4985, 0.0829, 0.5002], ["S", "4a", 0.3729, 0.4159, 0.123], ["S", "4a", 0.3739, 0.2483, 0.6266], ["S", "4a", 0.3774, 0.0837, 0.1266]], "relaxed_in": "r²SCAN+rVV10", "starting_structure": "a calculated one from the Alexandria database"}, "values": {"host_band_gap_eV": 1.52, "stable_charges": [2, 1, 0], "transition_levels": [{"charges": "+2/+1", "above_valence_band_eV": 0.32, "below_conduction_band_eV": 1.2}, {"charges": "+1/0", "above_valence_band_eV": 0.6, "below_conduction_band_eV": 0.93}], "formation_energy_with_fermi_level_at_valence_band_top_eV": {"+4": 1.06, "+3": 0.67, "+2": 0.55, "+1": 0.87, "0": 1.47}, "formation_energy_with_fermi_level_in_mid_gap_eV": 1.47, "growth_for_these_energies": {"favours_the_defect": "most", "chemical_potentials_from_elements_at_0_K_eV": {"S": 0.0}, "in_equilibrium_with": ["the phases into which the crystal would decompose, in its place", "elemental S"]}, "opposite_growth": {"chemical_potentials_from_elements_at_0_K_eV": {"S": -0.48}, "in_equilibrium_with": ["the phases into which the crystal would decompose, in its place", "elemental Hg", "solid CdS from the Materials Project"], "adds_to_formation_energy_eV": 0.48}, "unpaired_electrons": {"+2": 0, "+1": 1, "0": 0}, "capture_of_a_carrier": {"charge_before": 1, "captures": "electron", "zero_phonon_line_eV": 0.93, "relaxation_energy_eV": 0.49, "mean_phonon_energy_meV": 30, "huang_rhys_factor": 16.5, "classical_barrier_to_nonradiative_capture_eV": 0.1, "emission_peak_if_radiative_eV": 0.44, "emission_width_at_300_K_eV": 0.39}}, "ground_state": {"method": "r²SCAN+rVV10", "program": "our DFT code", "energy_above_hull_meV_per_atom": 18, "magnetic_order": "none"}, "notes_on_the_results": {"notes": ["Aligned by the mean electrostatic potential, HSE06's valence-band top lies 0.35 eV below r²SCAN+rVV10's, and its conduction-band bottom 0.28 eV above r²SCAN+rVV10's, whose gap is 0.89 eV with the supercell's settings. These values leave out spin–orbit coupling, which hardly changes the ground state's gap. Unless it is said below, a deep level stays put while those edges move, so its depth changes by that edge's shift.", "At a charge of 0, it has 1 S at 2.07 Å and 1 Hg at 2.52 Å, and one S atom has moved 1.2 Å away from it. At a charge of +1, with one unpaired electron and 71% of the atoms' spin on two S, it has 1 S at 2.00 Å, and one S atom has moved 0.9 Å away from it. At a charge of +2, it has 2 S at 2.06 to 2.15 Å, and one Cd atom has moved 0.9 Å away from it.", "At a charge of +4 it or the atoms near it can rearrange, but the best such structure that was found misses being stable by 0.51 eV where it comes nearest: it has 3 S at 2.02 to 2.11 Å, and one Hg atom has moved 1.0 Å away from it.", "These energies put the crystal 18 meV per atom above its competing phases of other formulas, which is within the functional's error, so it is taken as level with them, which narrows the chemical potentials' range or fixes them.", "At a charge of +1 the defect can capture an electron from the conduction-band bottom, which frees 0.93 eV. The atoms then move, by 6.1 amu^½ Å in mass-weighted distance, and give 0.49 eV to phonons, so the emission peaks at 0.44 eV. Of that relaxation, 0.13 eV is the correction for the cell's size, mostly for the ions' polarisation beyond it. The motion and its forces are only those within the cell. By the forces that set off that motion, the phonons' mean energy is 30 meV, and so the Huang–Rhys factor is 16. That makes the band 0.28 eV wide at half its height in the cold, and 0.39 eV at 300 K. The two states' parabolas cross 0.10 eV up, which is the classical barrier to capture without light. Any error in HSE06's gap passes into these energies. Stiff modes rule the phonons' mean energy, so the Huang–Rhys factor is a lower bound. In our tests in GaN, this method's emission peaks were 0.15 to 0.9 eV too low.", "At a charge of −2 at least one starting structure didn't settle, or rearranged the whole cell, and is left out.", "With the Fermi level at the valence-band top, the formation energy is 4.22 eV at a charge of −1 and 6.11 eV at −2. By these runs those charges are never stable, and in a larger cell the defect may not keep them.", "At a charge of +3, where it isn't stable, the last carriers may be the band's own, which only so small a cell holds near the defect. The size correction reaches 2.4 eV, so the energy at a charge of +4 is less sure. The level (+2/+1) lies inside r²SCAN's own valence band, and would leave the gap if it moved with that edge to HSE06's. Each charge's spin was chosen in PBEsol, at a k-point that splits degenerate levels, so a higher one may be the true one. Only its likeliest places were calculated, so a lower one may have been missed. Only the nearest neighbours are listed, so longer bonds may be left out."]}, "run_times": {"this_property": ["Our DFT code, r²SCAN single point, 2 runs (12 atoms): 10 s (32 k-points) and 32 s (135 k-points) on 4 vCPUs (AMD EPYC).", "Our DFT code, r²SCAN single point with band energies (12 atoms, 84 k-points, bands at 150 k-points): 22 s on 16 vCPUs (AMD EPYC).", "Our DFT code, r²SCAN single point with band energies, 2 runs (12 atoms): 18 s (4×4×4 k-mesh, bands at 4 k-points) and 33 s (84 k-points, bands at 5 k-points) on 4 vCPUs (AMD EPYC).", "Our DFT code, HSE06 single point (12 atoms, 63 k-points): 2.4 min on 16 vCPUs (AMD EPYC).", "Our DFT code, r²SCAN DFPT Γ-point phonons, permittivity and Born charges with their ground state (12 atoms, 84 k-points, 288-point k-mesh for the density and further k-points of its own for the field's response): 5.0 min on 16 vCPUs (AMD EPYC).", "pydefect, finite-size charge corrections, 26 runs: 1 to 3 s each on 4 vCPUs, summing to 53 s.", "Its runs, timed or not, include those on the perfect crystal, and any on an element, but not those behind its hull of competing phases."]}}